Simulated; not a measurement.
{"formula": "YAu2Al5", "space_group": "Immm", "property": "electric field gradients and quadrupole couplings", "method": {"name": "r²SCAN", "program": "dft", "known_error": "These runs use's own PAW data, which differ from the ground state's."}, "notes": ["The gradients are for atoms at rest. Vzz is the tensor's principal value of largest size. A coupling is the size of eQVzz/h, for the isotope's tabulated quadrupole moment Q (Stone, IAEA, INDC(NDS)-0833, 2021). A site's number counts its element's sites in the structure's order.", "Spin–orbit coupling is left out, which can move the gradients at and beside Au. In our tests it moved some heavy elements' by next to nothing, and Bi's in Bi₂Se₃ by over half."], "caution": "Some of these results are doubtful; see the notes after them.", "structure": {"cell": {"a": 4.045, "b": 7.508, "c": 9.742}, "sites": [["Y", "2a", 0, 0, 0], ["Au", "4j", 0.5, 0, 0.238], ["Al", "2d", 0.5, 0, 0.5], ["Al", "8l", 0, 0.1854, 0.3562]], "relaxed_in": "r²SCAN", "starting_structure": "a calculated one from the Alexandria database"}, "values": {"sites": {"Y": {"Vzz_1e21_V_per_m2": 9.2, "asymmetry": 0.09}, "Au": {"Vzz_1e21_V_per_m2": -4.52, "asymmetry": 0.5, "Vzz_axis": "along b", "isotope": "197Au", "quadrupole_coupling_size_MHz": 59.8, "highest_NQR_line_MHz": 31.2}, "Al1": {"Vzz_1e21_V_per_m2": -1.84, "asymmetry": 0.12, "isotope": "27Al", "quadrupole_coupling_size_MHz": 6.52, "highest_NQR_line_MHz": 1.95}, "Al2": {"Vzz_1e21_V_per_m2": -1.58, "asymmetry": 0.19, "isotope": "27Al", "quadrupole_coupling_size_MHz": 5.61, "highest_NQR_line_MHz": 1.67}}}, "ground_state": {"method": "r²SCAN", "program": "dft", "energy_above_hull_meV_per_atom": 78, "magnetic_order": "none"}, "notes_on_the_results": {"notes": ["By Löwdin's projections in the DFT code, Au's d orbitals hold 9.52 electrons, and dxy + dx²−y² − (dxz + dyz)/2 − dz² is +0.01, with z along the axis of Vzz. These counts move charge from anions to cations, so they compare only between sites with like neighbours, and to about 0.03 electron. A positive imbalance makes Vzz more positive, but uneven p orbitals, which aren't counted, often outweigh it.", "The gradient at Au is less sure than the known error says. Those of linear gold(I) were 11 to 38% too small, and those of square-planar gold(III) up to 1.9 mm/s off, most of all where the measured one is near zero.", "At Y, Al1 and Al2, a coarser mesh of k-points may change the gradient by up to a quarter, or by 0.04 × 10²¹ V/m² where it is small."]}, "run_times": {"this_property": ["r²SCAN single point with electric field gradients (8 atoms, 2,880 k-points): 1.8 min on 4 vCPUs (Intel Xeon).", "r²SCAN single point with electric field gradients on a coarser k-mesh as a check (8 atoms, 1,536 k-points): 60 s on 4 vCPUs (Intel Xeon).", "r²SCAN single point (8 atoms, 576 k-points): 18 s on 4 vCPUs (AMD EPYC).", "Together these used 12 vCPU-minutes."]}}